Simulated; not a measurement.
{"step": "AlH(CH3)2* → Al(CH3)2* + H*", "covered_by": "Cl*, 12 in the cell, or 8.6 a nm²", "face": "Al₃Ta(110)", "about": "Part of a network of reactions for the thermal atomic layer deposition of Al3Ta on itself. The slab was cut from the crystal at rev-vdW-DF2's lattice (a = 3.846, c = 8.550 Å), and is 8.1 Å thick, with its lowest 57% of atoms held and Al outermost. In rev-vdW-DF2 it had the lowest surface energy of 23 endings of 9 low-index faces that aren't polar, each in its smallest cell, at chemical potentials midway between those of the film's equilibria with its two neighbouring solids. In rev-vdW-DF2's tests of this slab with Cl, CO and an adatom, a finer k-mesh than the energies' moved an energy of adsorption by up to 0.01 eV (0.7%), a wider cell (where the site was the same) by 0.01 eV (0.6%), and more held layers by 0.04 eV (2.3%), where the percentages are of those energies' mean size.", "method": "Plane-wave PAW DFT in our DFT code. rev-vdW-DF2 made the structures and vibrations, from starts that learned potentials proposed, and r²SCAN+rVV10, optB88-vdW and RPBE are single points on those structures. optB88-vdW is close kin to rev-vdW-DF2, so their agreement shows little. RPBE has no dispersion, so it binds large fragments too weakly, to the slab and to each other. A star marks what is adsorbed. Energies are electronic, with no zero-point energy unless they say so. PET-MAD ran with D3 dispersion. The slab is Al66Ta18, with its lowest 48 atoms held, in a cell of 1.40 nm² by 27.5 Å, with a dipole correction. Its k-mesh is 2×2 shifted for structures and 3×3 for energies, which are extrapolated from a Gaussian smearing of 0.2 eV. Each energy had a search for lower electronic states. rev-vdW-DF2's also tested for a magnet, and the other methods have spin only where it found one. In a bond or a structure the slab's atoms are marked (s) and the layer's (l), and z is from the slab's highest atom under the layer alone. Atoms count as bonded within 1.22 times the sum of their covalent radii plus 0.1 Å, and hollows of different stacking aren't told apart. Wavenumbers are with the slab held still, so by the reduced mass the stretch of a bond to one of its atoms is too low, by up to about half where that atom is much the lighter. The layer is held still too, so the stretch of a heavy atom's bond to one of its light atoms can be several times too low. The layer's copies are spectators, and whatever the equation names is added to them. Every structure has that same count, which stay whole on the slab but are arranged anew, and its energy is taken against the layer alone, as its own search arranged it, which needn't be the lowest way. What is added can squeeze the spectators into the rest of a small cell, which can cost more than on a wide face at this coverage. Only a metal atom that is added, bare or in a complex, may bond to spectators, and not if one of its ligands is their like. Any other bond to one counts as another species, and so as another step. Whether such a layer would form, or last at a process's temperature, isn't tested here. Each reactant and product is at its lowest found, in a cell of its own with the whole layer. But AlH(CH3)2* was sought by landing the free molecule, so a lower form may lie behind a barrier. A path may pass through such a form, and the values still count from the given one.", "the_layer_alone_in_rev-vdW-DF2": {"copies_by_their_bonds": {"Cl to 2 Al": 7, "Cl to 2 Al and 1 Ta": 3, "Cl to 1 Al": 2}, "it_rebuilds_the_face": "It moves atoms of the slab by up to about 1.6 Å."}, "search": "The learned potential PET-MAD began 18 scans and 40 guesses with the bonds half made, tried tops in 80 further arrangements of the spectators, and refined the lowest. DFT tried 2 of its lowest paths, and a lower one may exist. Moves between sites, of the spectators too, are taken to be faster than the step.", "known_errors": ["Against 15 barriers of small molecules on Ru, Rh, Ir and NiAl, derived from measurements (three are those of functionals that match molecular beams, one of them RPBE), the mean absolute error was 0.41 eV (46% of the mean size) in rev-vdW-DF2, 0.50 (55%) in r²SCAN+rVV10, 0.35 (39%) in optB88-vdW and 0.16 (18%) in RPBE. On average rev-vdW-DF2 put the 7 from the gas 0.56 eV (77%) too low, the 5 splittings on the surface 0.29 eV (31%) too low and the 3 recombinations 0.28 eV (22%) too high. In rev-vdW-DF2, 29 differences between them of over 0.2 eV (0.87 on average) were 58% off, and 86% had the right sign. So rev-vdW-DF2 missed our pass mark (0.2 eV and 25%, with differences under 50% off and 85% right in sign). RPBE met it. Trends between faces are barely tested. No measured case had a halogen, a precursor or a large ligand, or was on Mo or a silicide.", "In all 26 whole reactions that were checked against tabulated enthalpies (of metal halides, carbonyls and RuO₄), all four methods put the way from the gaseous precursor to the film too far uphill, by a mean 1.6 to 1.9 eV a molecule (47% to 57% of the mean size). Their spread doesn't show this error, and how it's shared among the steps is unknown.", "That check is of clean faces. Among spectators only two values were checked, water's binding among O on Ru and CO's barrier to burning among O on Rh (with 0.44 of a layer, against the measured 0.5), and the mean absolute error was 0.18 eV (20% of the mean size) in rev-vdW-DF2, 0.33 (37%) in r²SCAN+rVV10, 0.18 (21%) in optB88-vdW and 0.27 (30%) in RPBE. These are too few for a pass.", "A lower arrangement may exist. A fragment that is no step's reactant has seldom had such a start.", "Of 161 random states and tops on covered faces, a search twice as long from another seed found one lower by over 0.1 eV for 29 (18%), by 1.12 eV at most, and only a higher one for 25. It found one for 1 of the 2 that had none.", "In 14 random cases with no spin in the narrower cells, VASP's r²SCAN+rVV10 gave the saddles' heights over their two ends within 0.008 eV of this program's on average (1.0% of their mean size), and 0.04 eV at worst."], "outcome": "The top is a saddle that was converged on DFT's forces, with a negative curvature along its mode. DFT relaxations from its two sides gave the structures before and after it. Those could stop at 0.05 eV/Å, so either may be a shelf and no true minimum.", "top_above_the_reactants_eV": {"covered": {"rev-vdW-DF2": 0.08, "r²SCAN+rVV10": 0.1, "optB88-vdW": 0.11, "RPBE": 0.09, "range": "0.03 eV, of values near zero (0.03 eV without RPBE)"}, "clean": {"rev-vdW-DF2": 0.45, "r²SCAN+rVV10": 0.55, "optB88-vdW": 0.45, "RPBE": 0.45}}, "top_above_the_free_molecule_eV": {"covered": {"r²SCAN+rVV10": -1.32, "optB88-vdW": -0.99, "RPBE": 0.42, "signs": "differ, but only by RPBE's"}, "clean": {"rev-vdW-DF2": -1.25, "r²SCAN+rVV10": -1.41, "optB88-vdW": -1.2, "RPBE": -0.56}}, "top_above_the_products_eV": {"covered": {"rev-vdW-DF2": 1.06, "r²SCAN+rVV10": 1.08, "optB88-vdW": 1.23, "RPBE": 1.92, "range": "0.86 eV, 65% of their mean size (0.17 eV without RPBE)"}, "clean": {"rev-vdW-DF2": -0.2, "r²SCAN+rVV10": -0.22, "optB88-vdW": -0.19, "RPBE": -0.17}}, "reaction_energy_eV": {"covered": {"rev-vdW-DF2": -0.97, "r²SCAN+rVV10": -0.98, "optB88-vdW": -1.12, "RPBE": -1.83, "range": "0.86 eV, 70% of their mean size (0.15 eV without RPBE)", "signs": "agree"}, "clean": {"rev-vdW-DF2": 0.65, "r²SCAN+rVV10": 0.77, "optB88-vdW": 0.65, "RPBE": 0.62}}, "rise_of_the_top_from_the_clean_face_eV": {"r²SCAN+rVV10": 0.09, "optB88-vdW": 0.21, "RPBE": 0.98, "signs": "agree"}, "entrance": "PET-MAD pressed the molecule through the layer onto the slab and lifted it off in several ways, and DFT relaxed only the highest point of the lowest one or two, with the height of its centre held and springs that keep its bonds from stretching far, which can raise it. A point whose layer then moved by over 0.8 Å is passed over, so the easiest way in may be lower. It lay 1.8 Å from the slab, and at -1.19 eV against the free molecule in rev-vdW-DF2. So no clear barrier over the gas was seen, but the potential may hide one further in. The layer moved by up to 0.8 Å in that relaxation, so a point further in may lie higher.", "rates": {"about": "By transition-state theory, at kT/h over the highest in free energy of the top and the two sides, with no tunnelling, diffusion or count of equivalent paths. Where two fragments meet, a constant is per site, and is to be multiplied by both coverages. The adsorbate's atoms vibrate harmonically on a rigid slab, with imaginary modes and those under 50 cm⁻¹ raised to that, which understates the entropy of what is loosely bound. They leave out the layer's own vibrations and the entropy of its arrangements.", "°C": [200, 300, 400], "forward": {"rev-vdW-DF2_zero_point_change_to_the_top_eV": -0.05, "rev-vdW-DF2_prefactor_over_the_top_at_300_°C_per_s": "1.1e+13", "log10_rate_constant_per_s": {"rev-vdW-DF2": [12.6, 12.7, 12.8], "r²SCAN+rVV10": [12.4, 12.6, 12.7], "optB88-vdW": [12.3, 12.5, 12.6], "RPBE": [12.5, 12.7, 12.8], "range": [0.3, 0.2, 0.2], "range_without_RPBE": [0.3, 0.2, 0.2]}}, "backward": {"rev-vdW-DF2_zero_point_change_to_the_top_eV": -0.02, "rev-vdW-DF2_prefactor_over_the_top_at_300_°C_per_s": "5.3e+11", "log10_rate_constant_per_s": {"rev-vdW-DF2": [0.7, 2.6, 4.0], "r²SCAN+rVV10": [0.4, 2.4, 3.8], "optB88-vdW": [-1.2, 1.1, 2.7], "RPBE": [-8.5, -5.0, -2.5], "range": [9.2, 7.6, 6.5], "range_without_RPBE": [1.9, 1.5, 1.3]}}, "from_the_gas": {"about": "Of an ideal gas that is trapped at every collision, and then either leaves or takes this step, on 15 sites a nm². It assumes a free way to where the path begins, which may be a ready hole in the layer, so the real chance may be orders of magnitude lower.", "collisions_per_site_and_s_at_10_Pa": [11000.0, 9600.0, 8900.0], "log10_chance_per_collision_if_the_way_in_is_free": {"rev-vdW-DF2": [0.0, 0.0, 0.0], "r²SCAN+rVV10": [0.0, 0.0, 0.0], "optB88-vdW": [0.0, 0.0, 0.0], "RPBE": [-10.9, -10.0, -9.3], "range": [10.9, 10.0, 9.3], "range_without_RPBE": [0.0, 0.0, 0.0]}}}, "in_rev-vdW-DF2": {"apart": {"AlH(CH3)2*": "Al to 2 Al and 1 Ta; H to 1 Ta", "Al(CH3)2*": "it lies clear of the slab; Al to a spectator's Cl (×2)", "H*": "H to 2 Al and 1 Ta"}, "along_the_path": {"before": {"eV_against_the_top_on_the_structures_mesh": -0.08, "parting_Al1–H10_Å": 1.92, "bonded": "Al to 2 Al and 1 Ta; H to 1 Ta"}, "top": {"eV_against_the_top_on_the_structures_mesh": 0.0, "parting_Al1–H10_Å": 2.42, "bonded": "Al to 2 Al and 1 Ta; H to 1 Ta"}, "after": {"eV_against_the_top_on_the_structures_mesh": -0.04, "parting_Al1–H10_Å": 3.08, "bonded": "Al to 2 Al and 1 Ta; H to 1 Al and 1 Ta; Al to a spectator's Cl"}}, "at_the_top": {"bonds_to_the_slab_Å": {"Al1–Al(s)": [2.78, 3.01], "Al1–Ta(s)": [2.99], "H10–Ta(s)": [1.82]}, "own_bonds_Å": {"Al1–C2": 2.02, "Al1–C6": 1.98}, "bader_charge_e": -0.16, "bader_charges_e": {"Al1": 1.73, "C2": -0.71, "C6": -0.7}, "work_function_eV": {"the_layer_alone": 5.25, "with_it": 5.01}, "wavenumbers_cm-1": "329i 94 114 131 164 179 194 229 266 299 379 540 566 620 640 687 702 1170 1184 1395 1401 1403 1415 1676 2910 2939 2974 3004 3011 3079", "to_the_nearest_spectators_Å": ["H7–Cl(l) 2.60", "H3–Cl(l) 2.74", "Al1–Cl(l) 2.85"], "structure_Å": "Al1 0.00 0.00 0.72; C2 -1.78 0.72 1.36; H3 -1.90 1.80 1.46; H4 -1.79 0.34 2.40; H5 -2.68 0.30 0.89; C6 0.96 -0.47 2.38; H7 2.02 -0.22 2.44; H8 0.44 0.12 3.15; H9 0.84 -1.53 2.64; H10 1.68 0.58 -0.92; Ta(s) 0.66 -0.24 -2.19; Al(s) -0.53 2.09 -1.04; Al(s) -0.67 -2.35 -1.04; Cl(l) 3.57 1.24 0.94; Cl(l) -4.42 2.69 0.88; Cl(l) 0.62 2.77 0.98"}}, "notes": ["Al(CH3)2* is bound differently on the clean face (Al to 4 Al and 1 Ta), so the two faces' values are of unlike states.", "Where a top lies below the reactants or the products, the barrier is only the rise to the higher of those.", "In RPBE the reactant lies above the free molecule at this structure, so barriers and rates from that state mean little there."], "doubts": ["Some of these results are doubtful; see the notes after them."], "notes_on_the_results": {"doubts": ["AlH(CH3)2*, with the layer, moves an atom of the slab by about 2.07 Å, so it doesn't simply lie on the face as that was cut.", "Al(CH3)2*, with the layer, moves an atom of the slab by about 1.56 Å, so it doesn't simply lie on the face as that was cut.", "H*, with the layer, moves an atom of the slab by about 1.34 Å, so it doesn't simply lie on the face as that was cut.", "The top, with the layer, moves an atom of the slab by about 2.09 Å, so it doesn't simply lie on the face as that was cut.", "The top is taken against the reactant's rearranged layer too.", "In rev-vdW-DF2 the minimum just after the top is shallow, and lies about 1.02 eV above the products' own states. The way on from there wasn't followed, so the barrier may be too low."]}, "run_times": ["a search for a fragment's layers with the learned potential PET-MAD (108 atoms): 2,797 s on 16 vCPUs (AMD EPYC).", "anneals by molecular dynamics, and relaxations with a learned potential, and not DFT (96 atoms): 98 s on one shared H100.", "relaxations with a learned potential, and not DFT (96 atoms): 2 s on one shared H100.", "rev-vdW-DF2 relaxation of a slab in our DFT code, 5 runs (96 atoms): 122 to 276 s each on 16 vCPUs (AMD EPYC, Intel Xeon).", "rev-vdW-DF2 single point on a slab in our DFT code, with a search for lower electronic states, 6 runs (96 to 106 atoms): 47 to 770 s each on 16 vCPUs (AMD EPYC, Intel Xeon).", "a search for a fragment's poses with the learned potential PET-MAD (94 atoms): 1,021 s on 16 vCPUs (Intel Xeon).", "a search for a step's saddles with the learned potential PET-MAD, 2 runs (94 to 106 atoms): 479 to 1,872 s each on 16 vCPUs (AMD EPYC, Intel Xeon).", "a search for a fragment's poses among spectators with the learned potential PET-MAD (106 atoms): 2,559 s on 16 vCPUs (Intel Xeon).", "rev-vdW-DF2 search for a saddle and its ends in our DFT code, with the learned potential PET-MAD choosing the steps (106 atoms): 528 s on 16 vCPUs (AMD EPYC).", "r²SCAN+rVV10 single point on a slab in our DFT code, with a search for lower electronic states, 3 runs (96 to 106 atoms): 174 to 296 s each on 16 vCPUs (AMD EPYC, Intel Xeon).", "optB88-vdW single point on a slab in our DFT code, with a search for lower electronic states, 3 runs (96 to 106 atoms): 59 to 95 s each on 16 vCPUs (AMD EPYC, Intel Xeon).", "RPBE single point on a slab in our DFT code, with a search for lower electronic states, 3 runs (96 to 106 atoms): 43 to 67 s each on 16 vCPUs (AMD EPYC, Intel Xeon).", "rev-vdW-DF2 force constants of an adsorbate by finite differences in our DFT code, 2 runs (106 atoms): 633 to 698 s each on 16 vCPUs (AMD EPYC)."]}